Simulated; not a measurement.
{"material": "amorphous Ta₈₀Si₁₂Zn₈ oxide", "family": "optical oxide films and glasses", "design": {"base": "Ta", "second": "Si", "second_percent": 12, "third": "Zn", "third_percent": 8, "fourth": null, "fourth_percent": 0}, "nominal_atomic_percent": {"O": 69.88, "Si": 3.61, "Ta": 24.1, "Zn": 2.41}, "method": "One cell of this glass, which learned potentials quenched from the melt and DFT then relaxed. One cell's values scatter about the glass's. Springs kept the hot anions from pairing. So fast a quench leaves more disorder than a real glass has, and the composition may really crystallise or unmix. VASP then calculated the cells in r²SCAN+rVV10 at one k-point, without spin. A cell counts as relaxed if no force is over 0.15 eV/Å. A learned potential proposes how the ions follow a strain or a field, and directions in which it slides are pinned. That can leave one cell's modulus a fifth too high. The moduli are Voigt's averages, an upper bound. Neighbours are counted within 1.32 times the cation's usual distance to its three nearest anions, and their means are over the cations. The mean bond length averages each kind of bond's median. The formation energy is from the elements' crystals and molecules, whose runs had their own cutoff and k-meshes, with no correction. The electrons' responses are plain r²SCAN's. The spectrum is of independent electrons on a finer mesh, with the empty bands raised by HSE06's shift. Tauc's line is fitted where α is 30,000 to 200,000 per cm, and no gap is given where it ends well below the cells' lowest transitions. The index is at 633 nm, from ε∞ in a finite field, with that spectrum's dispersion.", "check_against_measurements": {"summary": "Against measurements on dense films and bulk glasses of oxides and oxynitrides, this method's mean error, and its root-mean-square error in a change, were: density 1% low and 5% (45 cases); Young's modulus 18% low and 21% (29 cases); index 1% high and 3% (34 cases); dielectric constant κ 3% low and 37% (76 cases); Tauc gap 13% low and 23% (31 cases, and 1 with no value). Over amorphous materials of all sorts, they were 1% high and 2% for 50 bond lengths, and 1% high and 13% for 53 coordination numbers. No formation energy or thermal conductivity was compared.", "properties": {"density": {"bar": "met", "least_change_taken_as_resolved": "12%"}, "Young's modulus": {"bar": "missed, with an error in a change of 21% (23% among films), against a bar of 11% and 64% for predicting no change", "least_change_taken_as_resolved": "26%"}, "refractive index": {"bar": "missed, with an error in a change of 4.1% among films, against a bar of 3.5% and 19% for predicting no change", "least_change_taken_as_resolved": "7%"}, "dielectric constant κ": {"bar": "missed, with an error in a change of 37% (45% among films), against a bar of 15% and 90% for predicting no change", "least_change_taken_as_resolved": "57%"}, "Tauc gap": {"bar": "missed, with an error in a change of 23%, against a bar of 9% and 39% for predicting no change", "least_change_taken_as_resolved": "26%"}, "mean bond length": {"bar": "missed, with an error in a change of 2.7% among films, against a bar of 2% and 22% for predicting no change", "least_change_taken_as_resolved": "4%"}, "mean coordination number": {"bar": "missed, with an error in a change of 13% (15% among films), against a bar of 10% and 69% for predicting no change", "least_change_taken_as_resolved": "17%"}}}, "atoms_in_the_cell": {"O": 70, "Si": 4, "Ta": 24, "Zn": 2}, "density_g_per_cm3": 6.787, "youngs_modulus_gpa": 80.66, "mean_coordination": 5.4, "mean_bond_length_angstrom": 1.931, "formation_energy_ev_per_atom": -2.95, "static_dielectric_constant": 16.753, "refractive_index": 2.031, "tauc_gap_ev": 4.678, "bulk_modulus_gpa": 61.619, "shear_modulus_gpa": 31.463, "electronic_dielectric_constant": 3.965, "hse06_gap_between_levels_at_gamma_ev": 4.61, "failures": [], "structure_from_the_learned_potential": {"cubic_cell_side_angstrom": 11.205, "positions_angstrom": {"O": [[0.359, 11.116, 10.521], [10.677, 8.905, 2.144], [9.126, 9.73, 10.196], [1.74, 4.739, 7.763], [9.511, 7.399, 8.729], [9.518, 1.288, 5.191], [6.427, 1.456, 5.831], [2.211, 7.153, 1.822], [2.62, 10.331, 4.133], [4.383, 3.557, 1.208], [0.065, 2.13, 8.681], [6.127, 7.057, 4.403], [4.178, 4.697, 8.919], [7.376, 7.954, 7.035], [5.095, 8.936, 8.612], [2.08, 3.947, 10.697], [8.053, 7.86, 1.054], [3.435, 7.757, 4.015], [8.855, 4.061, 4.771], [10.303, 9.711, 4.89], [8.27, 8.3, 3.589], [8.757, 2.818, 7.139], [0.406, 8.362, 7.413], [4.185, 3.865, 5.774], [3.613, 1.519, 0.158], [6.553, 4.865, 5.724], [9.305, 2.349, 2.659], [9.688, 11.116, 1.473], [10.357, 3.484, 11.162], [10.628, 5.818, 7.16], [10.566, 7.951, 11.051], [0.265, 0.532, 3.387], [5.495, 1.221, 2.245], [9.54, 4.845, 2.102], [5.942, 3.135, 7.544], [5.845, 0.447, 10.786], [6.94, 7.707, 9.867], [7.224, 10.785, 8.731], [1.899, 2.688, 4.743], [7.728, 0.092, 3.609], [5.91, 3.185, 10.102], [9.592, 6.644, 4.871], [0.719, 0.585, 6.114], [0.798, 6.545, 9.34], [0.3, 5.763, 0.676], [3.418, 10.595, 9.939], [1.208, 1.725, 0.456], [3.314, 10.266, 1.548], [5.31, 10.197, 4.04], [4.788, 6.741, 6.858], [0.039, 3.335, 6.308], [9.115, 1.08, 10.084], [1.357, 9.276, 0.318], [1.981, 4.475, 2.36], [8.999, 5.661, 10.861], [7.174, 3.003, 1.198], [2.795, 5.784, 5.462], [2.586, 1.619, 2.569], [5.371, 8.347, 2.073], [9.738, 11.165, 7.823], [6.888, 2.812, 3.926], [6.578, 5.482, 8.621], [2.768, 2.421, 7.206], [0.804, 7.416, 4.004], [0.757, 4.99, 4.577], [4.129, 5.454, 3.447], [4.108, 1.185, 4.945], [4.716, 0.6, 7.868], [2.905, 6.756, 10.494], [7.017, 5.53, 2.454]], "Si": [[10.119, 4.953, 0.608], [5.716, 4.151, 8.833], [10.991, 7.1, 8.138], [8.765, 10.979, 9.147]], "Ta": [[10.372, 4.996, 5.514], [2.161, 4.005, 6.048], [7.943, 3.851, 2.632], [5.335, 10.705, 9.196], [6.005, 0.762, 3.954], [4.881, 5.777, 5.175], [10.569, 9.824, 0.408], [5.537, 2.139, 0.471], [10.842, 1.839, 10.406], [10.464, 1.642, 6.805], [2.445, 5.209, 9.426], [7.397, 3.168, 5.903], [6.092, 7.341, 8.12], [6.938, 7.444, 2.515], [4.459, 2.028, 6.602], [1.31, 7.321, 0.19], [2.427, 11.158, 0.153], [9.548, 0.693, 3.31], [8.679, 7.468, 10.43], [2.261, 6.117, 3.49], [2.576, 3.078, 1.271], [3.928, 9.281, 3.131], [1.912, 0.88, 4.177], [10.348, 8.235, 3.838]], "Zn": [[11.136, 9.969, 6.636], [7.811, 7.367, 5.346]]}}, "structure_relaxed_by_dft": {"cubic_cell_side_angstrom": 11.176, "positions_angstrom": {"O": [[0.301, 11.107, 10.532], [10.738, 8.634, 2.064], [9.069, 9.705, 10.176], [1.729, 4.723, 7.761], [9.452, 7.38, 8.69], [9.415, 1.293, 5.243], [6.394, 1.437, 5.825], [2.255, 7.267, 1.903], [2.544, 10.248, 4.039], [4.397, 3.566, 1.222], [0.065, 2.128, 8.665], [6.154, 7.037, 4.367], [4.2, 4.755, 8.899], [7.356, 7.981, 6.995], [5.049, 8.903, 8.572], [2.09, 3.995, 10.672], [8.049, 7.924, 1.044], [3.502, 7.681, 4.119], [8.82, 4.023, 4.706], [10.239, 9.831, 4.697], [8.294, 8.24, 3.555], [8.774, 2.9, 7.122], [0.29, 8.3, 7.227], [4.184, 3.847, 5.753], [3.604, 1.564, 0.109], [6.549, 4.849, 5.677], [9.23, 2.219, 2.675], [9.613, 10.892, 1.618], [10.345, 3.528, 11.119], [10.547, 5.736, 7.18], [10.576, 7.948, 10.924], [0.269, 0.648, 3.37], [5.485, 1.225, 2.234], [9.588, 4.77, 2.156], [5.93, 3.127, 7.521], [5.823, 0.42, 10.779], [6.878, 7.667, 9.849], [7.177, 10.76, 8.7], [1.928, 2.69, 4.709], [7.66, 0.027, 3.679], [5.912, 3.2, 10.075], [9.623, 6.62, 4.871], [0.699, 0.581, 6.097], [0.827, 6.597, 9.263], [0.318, 5.798, 0.709], [3.372, 10.568, 9.908], [1.204, 1.757, 0.445], [3.364, 10.262, 1.513], [5.239, 10.126, 3.974], [4.777, 6.726, 6.819], [0.078, 3.302, 6.278], [9.066, 1.087, 10.098], [1.35, 9.313, 0.365], [1.97, 4.505, 2.345], [8.98, 5.696, 10.908], [7.195, 2.967, 1.171], [2.785, 5.756, 5.466], [2.611, 1.609, 2.523], [5.313, 8.224, 2.031], [9.689, 11.158, 7.823], [6.837, 2.781, 3.916], [6.627, 5.466, 8.548], [2.751, 2.404, 7.198], [0.844, 7.437, 4.078], [0.742, 4.99, 4.575], [4.118, 5.413, 3.425], [4.076, 1.14, 4.933], [4.688, 0.608, 7.864], [2.895, 6.793, 10.518], [7.056, 5.492, 2.405]], "Si": [[10.111, 4.969, 0.65], [5.727, 4.165, 8.805], [10.926, 7.07, 8.08], [8.708, 10.966, 9.141]], "Ta": [[10.323, 4.936, 5.514], [2.149, 3.981, 6.048], [7.964, 3.776, 2.637], [5.282, 10.661, 9.187], [5.948, 0.736, 3.952], [4.869, 5.769, 5.138], [10.517, 9.772, 0.418], [5.539, 2.132, 0.468], [10.797, 1.862, 10.398], [10.431, 1.64, 6.83], [2.452, 5.261, 9.398], [7.376, 3.15, 5.881], [6.08, 7.328, 8.076], [6.924, 7.39, 2.484], [4.454, 2.026, 6.594], [1.319, 7.355, 0.253], [2.418, 11.162, 0.174], [9.509, 0.579, 3.414], [8.631, 7.483, 10.399], [2.252, 6.111, 3.519], [2.585, 3.109, 1.25], [3.885, 9.178, 3.089], [1.945, 0.878, 4.135], [10.344, 8.211, 3.816]], "Zn": [[11.121, 9.955, 6.509], [7.823, 7.355, 5.323]]}}, "run_times": ["melt and quench on the learned potential PET-MAD-S 1.6 (with VASP's single points, to correct its pressure), 6 runs (99 to 100 atoms): 6,594 to 7,176 s each on 4 vCPUs (AMD EPYC).", "r²SCAN+rVV10 relaxation in VASP, 6 runs (99 to 100 atoms): 624 to 4,375 s each on 16 vCPUs (AMD EPYC, Intel Xeon).", "r²SCAN response to a field in VASP, 4 runs (99 to 100 atoms): 1,636 to 3,107 s each on 16 vCPUs (AMD EPYC, Intel Xeon).", "r²SCAN+rVV10 force constants in VASP, 4 runs (99 to 100 atoms): 1,343 to 1,596 s each on 16 vCPUs (AMD EPYC, Intel Xeon).", "r²SCAN+rVV10 elastic constants in VASP, 5 runs (99 to 100 atoms): 1,626 to 2,378 s each on 16 vCPUs (AMD EPYC).", "HSE06 levels in VASP, 4 runs (99 to 100 atoms): 272 to 314 s each on 16 vCPUs (AMD EPYC, Intel Xeon).", "r²SCAN optical spectrum in VASP, 4 runs (99 to 100 atoms): 606 to 875 s each on 16 vCPUs (AMD EPYC, Intel Xeon).", "r²SCAN+rVV10 elastic constants in VASP, with no result: 2,348 s on 16 vCPUs (AMD EPYC)."]}